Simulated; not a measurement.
{"formula": "MoB2", "space_group": "P6/mmm", "property": "shifts of the vibrations at Γ with pressure", "method": {"name": "harmonic modes at Γ, from force constants by perturbation theory in r²SCAN, in cells with 2% less and more volume, with the shape and atoms relaxed", "program": "The DFT code, with our own scripts for the modes and their slopes", "known_error": "In our only test on a metal, Sb, the slope was nearly twice the measured one, while in 14 insulators without moments, half of 62 measured slopes, all under 10 cm⁻¹ per GPa, were met within 0.4."}, "notes": ["A Grüneisen parameter is −d ln ν/d ln V, and a slope is that times the frequency over the bulk modulus, both at zero pressure and 0 K.", "In our tests on 20 non-magnetic metals in r²SCAN, 1.5 times the k-points along each axis changed the highest line's Grüneisen parameter by 3% or less in 18, and by 10 and 14% in the other two.", "In our tests, two codes' Grüneisen parameters differed by up to 0.15 for lines above 170 cm⁻¹, and mostly by up to 0.4 for those from 90 to 150, and none under 90 was compared.", "The k-points can move a metal's low modes far: in our tests a denser mesh raised one by half in one metal, and made a large imaginary one real in another.", "Wavevectors q are in the reciprocal axes of the conventional cell.", "The remaining notes are on the crystal's structure and ground state.", "A real form can lie above another if it is made at high pressure or temperature. DFT can also misrank two forms, as r²SCAN puts rutile above anatase, and hcp Co above bcc."], "caution": "Some of these results are doubtful; see the notes after them.", "structure": {"cell": {"a": 3.017, "c": 3.324}, "sites": [["Mo", "1a", 0, 0, 0], ["B", "2d", "1/3", "2/3", 0.5]], "relaxed_in": "r²SCAN", "starting_structure": "a calculated one from the Materials Project"}, "values": {"highest_mode_slope_cm-1_per_GPa": 3.5, "highest_mode_gruneisen_parameter": 1.27, "least_gruneisen_parameter_of_modes_from_50_cm-1": 1.18, "modes": [{"frequency_cm-1": 280, "symmetry": "E1u", "allowed_in": "infrared", "gruneisen_parameter": 3.23, "slope_cm-1_per_GPa": 2.9, "kinetic_energy_and_motion": "B 82%, Mo 18%"}, {"frequency_cm-1": 432, "symmetry": "A2u", "allowed_in": "infrared", "gruneisen_parameter": 2.63, "slope_cm-1_per_GPa": 3.7, "kinetic_energy_and_motion": "B 82%, Mo 18%"}, {"frequency_cm-1": 531, "symmetry": "B1g", "allowed_in": "neither Raman nor infrared", "gruneisen_parameter": 1.18, "slope_cm-1_per_GPa": 2.0, "kinetic_energy_and_motion": "B 100%"}, {"frequency_cm-1": 857, "symmetry": "E2g", "allowed_in": "Raman", "gruneisen_parameter": 1.27, "slope_cm-1_per_GPa": 3.5, "kinetic_energy_and_motion": "B 100%; stretches B–B"}], "bulk_modulus_GPa": 310, "percent_change_of_axes_for_1_percent_of_volume": {"a": 0.27, "c": 0.46}}, "measured": ["Measured: bulk modulus 317 GPa (powder, synchrotron XRD in a diamond anvil cell to 32.1 GPa)."], "ground_state": {"method": "r²SCAN", "program": "dft", "energy_above_hull_meV_per_atom": 178, "magnetic_order": "none"}, "notes_on_the_results": {"notes": ["If it's really a metal, free electrons largely hide the infrared lines.", "Its harmonic spectrum, by frozen waves, has a mode of 119i cm⁻¹ at q = (1/4, 1/4, 1/2), so the crystal may distort at 0 K, and all of this is for the undistorted structure.", "The remaining notes are on the crystal's structure and ground state.", "The crystal lies 178 meV per atom above another structure of this formula, one from the Materials Project in space group R-3m."]}, "run_times": {"this_property": ["r²SCAN relaxation in a fixed cell, 7 runs (3 atoms, 9,680 k-points, 1 step): 9 to 17 s each on 4 vCPUs (AMD EPYC), summing to 99 s.", "r²SCAN DFPT Γ-point phonons with their ground state, 3 runs (3 atoms, 9,680 k-points): 64 to 72 s each on 16 vCPUs (AMD EPYC), summing to 3.4 min.", "Together these used 60 vCPU-minutes."]}}